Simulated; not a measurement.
{"formula": "Ba6Ag2AuI3", "space_group": "C2/m", "property": "Bader charges", "method": {"name": "r²SCAN+rVV10, with Bader's analysis of the density", "program": "our DFT code", "known_error": "In our tests on over 100 crystals, our DFT code's and VASP's mean charges of an element differed by 0.01 e in the median, and by about 0.3 e at most, in perchlorates, where our DFT code's match a calculation with all the electrons."}, "notes": ["A Bader charge is not an oxidation state: in a salt it's usually smaller, and in an alloy it also counts how the atoms share the space.", "Our own script averages the atoms' charges, and gives any maximum of the density on a bond between two like atoms of a non-metal or metalloid to those atoms.", "Electrons between the atoms, as in an electride, count as an atom's unless the density has a maximum there.", "The values leave out spin–orbit coupling.", "The remaining notes are on the crystal's structure and ground state.", "r²SCAN+rVV10 puts Cu's and Ag's filled d levels too high, so such a compound's gap is typically 0.6 to 1.1 eV too narrow, and can close."], "caution": "The crystal's structure or ground state is in some doubt; see the notes after the results.", "values": {"mean_charges_e": {"Ba": 1.22, "Ag": -1.47, "Au": -1.72, "I": -0.89}, "mean_basin_volumes_Å3": {"Ba": 32.4, "Ag": 47.0, "Au": 47.4, "I": 54.6}}, "structure": {"cell": {"a": 8.101, "b": 14.03, "c": 9.198, "beta": 107.05}, "sites": [["Ba", "4i", 0.2554, 0, 0.7859], ["Ba", "8j", 0.2345, 0.1634, 0.2134], ["Ag", "4g", 0, 0.3335, 0], ["Au", "2a", 0, 0, 0], ["I", "2d", 0, 0.5, 0.5], ["I", "4h", 0, 0.1683, 0.5]], "relaxed_in": "r²SCAN+rVV10", "starting_structure": "a calculated one from the Alexandria database"}, "ground_state": {"method": "r²SCAN+rVV10", "program": "our DFT code", "energy_above_hull_meV_per_atom": 12, "magnetic_order": "none"}, "notes_on_the_results": {"notes": ["The remaining notes are on the crystal's structure and ground state.", "No moments are counted, by the atomic spheres and the net moment, but the run that gives the ground state's energy is spin-polarised, which the real crystal may not be. Its spin density's absolute value adds up to 0.07 μB per atom. Other results here may be for a state without spin."]}, "run_times": {"this_property": ["Our DFT code, r²SCAN+rVV10 single point with Bader charges, 2 runs (12 atoms, 180 k-points, spin-polarised): 2.6 to 3.8 min each on 16 vCPUs (Intel Xeon)."]}}